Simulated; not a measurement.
{"formula": "Rb2NbO3F", "space_group": "I4mm", "property": "phonon spectrum", "method": {"name": "harmonic phonons by finite displacements in r²SCAN", "program": "Our DFT code for the forces and phonopy 4.13 for the interpolation, with our own scripts for the force constants and sums", "known_error": "In our tests of r²SCAN, 11 of 136 crystals with a measured structure had an imaginary mode, and in 7 crystals whose lowest mode was at 20i to 73i cm⁻¹, VASP's lay within 9 cm⁻¹ of it."}, "notes": ["The force constants are from frozen waves at 10 distinct wavevectors, on a superlattice that is at least 11 Å across.", "The LO–TO splitting is from Born charges and ε∞ found by perturbation theory in our DFT code with r²SCAN.", "The optical frequencies at Γ are without the shift of the longitudinal modes.", "The zone's boundary is listed only where a wave doubles the cell.", "The dispersion's lines are in the reciprocal axes of the conventional cell, and run from Γ up to the wave that doubles the primitive cell. A point with * is interpolated, which is least sure for the lowest branches, and can make a real mode imaginary. At ζ = 0 the longitudinal modes have their shift for that direction.", "A negative frequency is an imaginary one.", "Wavevectors q are in the reciprocal axes of the conventional cell.", "The remaining notes are on the crystal's structure and ground state.", "The gap in r²SCAN is typically 20 to 30% too narrow, by our tests."], "caution": "Some of these results are doubtful; see the notes after them.", "values": {"has_imaginary_modes": true, "most_imaginary_frequency_cm-1": -92, "most_imaginary_at": "q = (0, 0, 1)", "highest_frequency_cm-1": 854, "optical_frequencies_at_gamma_cm-1": [-92, -92, 95, 95, 113, 127, 134, 134, 215, 215, 282, 284, 284, 287, 410, 472, 472, 794], "highest_longitudinal_frequency_at_gamma_cm-1": 844, "frequencies_at_zone_boundary_cm-1": {"q = (0, 0, 1)": [-92, -92, 26, 26, 66, 89, 89, 108, 136, 136, 141, 216, 216, 281, 284, 284, 330, 435, 472, 472, 842], "q = (1/2, 0, 1/2)": [-12, 83, 90, 95, 96, 98, 125, 153, 174, 188, 236, 267, 269, 272, 328, 349, 395, 420, 434, 686, 820], "q = (1/2, 1/2, 0)": [86, 86, 89, 98, 106, 108, 144, 170, 172, 198, 223, 225, 261, 364, 364, 378, 378, 432, 447, 708, 854]}, "dispersion_cm-1": {"(ζ, 0, 0)": {"ζ = 0": [-92, 0, 0, 0, 92, 95, 113, 124, 127, 134, 215, 215, 278, 282, 284, 287, 389, 410, 472, 696, 794], "ζ = 1/4*": [28, 49, 80, 88, 95, 98, 99, 142, 166, 190, 206, 236, 258, 276, 290, 326, 399, 406, 462, 700, 815], "ζ = 1/2": [-12, 83, 88, 95, 98, 98, 124, 153, 174, 188, 236, 267, 269, 272, 328, 349, 395, 420, 434, 686, 820], "ζ = 3/4*": [34, 53, 75, 84, 96, 108, 110, 138, 168, 186, 207, 235, 256, 271, 290, 326, 385, 407, 462, 654, 827], "ζ = 1": [-92, -92, 26, 26, 66, 89, 89, 108, 136, 136, 141, 216, 216, 281, 284, 284, 330, 435, 472, 472, 842]}, "(ζ, ζ, 0)": {"ζ = 0": [-92, 0, 0, 0, 92, 95, 113, 124, 127, 134, 215, 215, 278, 282, 284, 287, 389, 410, 472, 696, 794], "ζ = 1/8*": [33, 50, 81, 87, 89, 99, 115, 135, 151, 158, 208, 223, 254, 277, 292, 318, 398, 403, 472, 699, 806], "ζ = 1/4": [73, 74, 89, 95, 100, 116, 138, 177, 195, 209, 221, 229, 253, 268, 316, 349, 391, 416, 469, 701, 827], "ζ = 3/8*": [83, 86, 92, 100, 106, 115, 147, 169, 179, 214, 220, 228, 263, 332, 350, 369, 381, 428, 457, 705, 845], "ζ = 1/2": [86, 86, 89, 98, 106, 108, 144, 170, 172, 198, 223, 225, 261, 364, 364, 378, 378, 432, 447, 708, 854]}, "(0, 0, ζ)": {"ζ = 0": [-92, -92, 0, 0, 0, 95, 95, 114, 134, 134, 153, 215, 215, 282, 284, 284, 334, 433, 472, 472, 844], "ζ = 1/4*": [-92, -92, 10, 10, 22, 95, 95, 114, 135, 135, 151, 215, 215, 282, 284, 284, 333, 433, 472, 472, 843], "ζ = 1/2": [-92, -92, 18, 18, 43, 92, 92, 112, 135, 135, 147, 215, 215, 282, 284, 284, 332, 434, 472, 472, 843], "ζ = 3/4*": [-92, -92, 24, 24, 59, 90, 90, 110, 136, 136, 143, 216, 216, 281, 284, 284, 331, 435, 471, 471, 842], "ζ = 11/12*": [-92, -92, 26, 26, 65, 89, 89, 108, 136, 136, 141, 216, 216, 281, 284, 284, 330, 435, 471, 471, 842], "ζ = 1": [-92, -92, 26, 26, 66, 89, 89, 108, 136, 136, 141, 216, 216, 281, 284, 284, 330, 435, 472, 472, 842]}}, "density_of_states": {"bin_width_cm-1": 50, "percent_of_modes": [2, 20, 13, 10, 11, 10, 6, 8, 6, 3, 0, 0, 0, 3, 1, 0, 5, 0], "percent_imaginary": 0.4}, "mean_frequency_cm-1": null, "zero_point_energy_meV_per_atom": null, "vibrational_entropy_J_per_K_mol_atoms": null, "isochoric_heat_capacity_J_per_K_mol_atoms": null}, "structure": {"cell": {"a": 3.998, "c": 14.522}, "sites": [["Rb", "2a", 0, 0, 0], ["Rb", "2a", 0, 0, 0.3095], ["Nb", "2a", 0, 0, 0.6485], ["O", "2a", 0, 0, 0.5237], ["O", "4b", 0, 0.5, 0.1634], ["F", "2a", 0, 0, 0.8042]], "relaxed_in": "r²SCAN", "starting_structure": "a calculated one, made by putting other elements into a structure from the Materials Project or the Crystallography Open Database and relaxing it with the learned potential PET-OMat"}, "ground_state": {"method": "r²SCAN", "program": "our DFT code", "energy_above_hull_meV_per_atom": 0, "magnetic_order": "none"}, "notes_on_the_results": {"notes": ["There are imaginary modes at 5 of the 10 wavevectors that were calculated. The lowest calculated mode is 92i cm⁻¹ at the zone-boundary point q = (0, 0, 1). It has 48% of its kinetic energy on Nb and 43% on O, and moves the atoms mostly perpendicular to c. O moves furthest. So the crystal would distort at 0 K, unless zero-point motion prevents it. Heat can make such a structure stable, which harmonic phonons can't show.", "The sums over the modes don't count as values, since they need every mode to be real. With every imaginary mode, which is 0.4% of all, taken as a real one of the same size, the sums over the zone give a mean frequency of 268 cm⁻¹, a zero-point energy of 49.8 meV per atom, and at 298 K an entropy of 27.3 and a heat capacity of 21.1 J/(K·mol of atoms). The lowest gap in the spectrum runs from 708 to 794 cm⁻¹."]}, "run_times": {"this_property": ["Our DFT code, r²SCAN single point, 13 runs (7 atoms, 256 k-points): 13 to 25 s each on 4 vCPUs (Intel Xeon), summing to 4.9 min.", "Our DFT code, r²SCAN single point, 72 runs: from 8 s (14 atoms, 128 k-points) to 50 s (28 atoms, 64 k-points) on 16 vCPUs, summing to 25 min.", "Our DFT code, r²SCAN DFPT permittivity and Born charges with their ground state (7 atoms, 147 k-points, further k-points of its own for the field's response): 29 s on 4 vCPUs (Intel Xeon).", "phonopy, phonon spectrum and thermal properties from given force constants (7 atoms): 2 s on 4 vCPUs (Intel Xeon).", "phonopy, phonon density of states from given force constants (7 atoms): 3 s on 4 vCPUs (Intel Xeon).", "phonopy, phonon dispersion from given force constants (7 atoms): 1 s on 4 vCPUs (Intel Xeon).", "Together these used 7.0 vCPU-hours."]}}